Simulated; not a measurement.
{"formula": "CdTe", "space_group": "F-43m", "property": "point defect", "of": {"defect": "Te on Cd's site"}, "method": {"name": "DD-RSH-CAM supercell at one k-point, with the atoms relaxed from where r²SCAN+rVV10 left them after a search in PBEsol, and corrected for its size, with r²SCAN+rVV10's changes of energy in a larger supercell of 128 atoms", "program": "VASP 6.6.1, with our DFT code for the band gap and the permittivities, and pydefect 0.10.1 for the correction", "known_error": "This sort of defect wasn't checked systematically, but donors' levels deeper than 0.1 eV were 0.4 eV from measured ones on average, and anion vacancies' 0.2 eV; those tests had no larger supercell and no relaxation in the hybrid."}, "notes": ["Charges from +4 to −2 were calculated, in a supercell of 54 atoms whose images lie 13.8 Å apart. There, at one mean-value k-point, away from Γ, VASP relaxed 30 defect structures with PBEsol, and then, with r²SCAN+rVV10, the best at each charge that the defect held. A relaxation stops, often at its first step in the second functional, once it is predicted to gain under 4 meV more in the first or 8 meV in the second, and that gain is counted. One that runs out of steps may have up to 50 meV left. The size correction (after Kumagai and Oba) uses a static permittivity of 10.5.", "The remaining notes are on the crystal's structure and ground state.", "Without spin–orbit coupling, a narrow gap in r²SCAN+rVV10 of a compound of Sb, Te, Hg or Tl can be too wide as well as too narrow.", "With spin–orbit coupling a gap in r²SCAN+rVV10 is usually too narrow, so it needn't be nearer the real one than the gap without."], "caution": "Some of these results are doubtful; see the notes after them.", "structure": {"cell": {"a": 6.52}, "sites": [["Cd", "4a", 0, 0, 0], ["Te", "4c", 0.25, 0.25, 0.25]], "relaxed_in": "r²SCAN+rVV10", "starting_structure": "a measured one from the Crystallography Open Database"}, "values": {"host_band_gap_eV": 1.97, "stable_charges": [2, 1, 0, -2], "further_charges_may_be_stable": true, "transition_levels": [{"charges": "+2/+1", "above_valence_band_eV": 0.4, "below_conduction_band_eV": 1.57}, {"charges": "+1/0", "above_valence_band_eV": 0.68, "below_conduction_band_eV": 1.29}, {"charges": "0/-2", "above_valence_band_eV": 1.62, "below_conduction_band_eV": 0.35}], "capture_of_a_carrier": {"charge_before": 1, "captures": "electron", "zero_phonon_line_eV": 1.29, "relaxation_energy_eV": 0.44, "mean_phonon_energy_meV": 14, "huang_rhys_factor": null, "classical_barrier_to_nonradiative_capture_eV": 0.42, "emission_peak_if_radiative_eV": 0.85, "emission_width_at_300_K_eV": 0.36}}, "ground_state": {"method": "r²SCAN+rVV10", "program": "our DFT code", "energy_above_hull_meV_per_atom": 0, "magnetic_order": "none"}, "notes_on_the_results": {"notes": ["VASP then relaxed the perfect cell and five of the defect's structures in DD-RSH-CAM, on the same lattice but without dispersion forces. The perfect cell's atoms hardly moved. The valence-band top is the perfect cell's highest level, moved by r²SCAN's step from its k-point to the true top, and the gap of 2.0 eV is DD-RSH-CAM's by our DFT code. These values leave out spin–orbit coupling, which narrows the ground state's gap by 0.26 eV. DD-RSH-CAM's share of exact exchange falls from 100% at short range to 13% at long range, which is the inverse of the crystal's electronic permittivity, and is half way between at 0.4 Å.", "With r²SCAN+rVV10, VASP also relaxed the states that are stable or nearly so in a larger supercell, of 128 atoms whose images lie 18.4 Å apart, and corrected them likewise. That changed their energies by +0.06 eV at +2, +0.13 eV at +1, +0.09 eV at 0, +0.28 eV at −1 and +0.29 eV at −2. DD-RSH-CAM wasn't run in that cell, and its energies at those charges are given the same changes. A still larger cell might move a level by up to as much again, either way.", "As the Fermi level rises through the gap, the defect's charge goes from +2 to +1, then 0, then −2. (+2/+1) lies 0.40 eV above the valence-band top and 1.57 eV below the conduction-band bottom. (+1/0) lies 0.68 eV above the valence-band top and 1.29 eV below the conduction-band bottom. (0/−2) lies 1.62 eV above the valence-band top and 0.35 eV below the conduction-band bottom. It takes more than one electron at once, but there the charge −1 lies 0.02 eV higher, so near that a negative U isn't shown.", "Counting from the valence-band top, the study from r²SCAN+rVV10's energies, in HSE06's gap of 1.6 eV, has (+2/+1) at 0.15 eV; (+1/0) at 0.48 eV; (0/−1) at 1.32 eV; (−1/−2) at 1.32 eV. That puts (+2/+1) 1.42 eV, (+1/0) 1.09 eV, (0/−1) 0.26 eV and (−1/−2) 0.25 eV below HSE06's conduction-band bottom.", "At a charge of +2, it has 4 Te at 2.84 to 3.00 Å, where Cd had 4 Te at 2.82 Å. At a charge of +1, with one unpaired electron and 88% of the atoms' spin on two Te, it has 4 Te at 2.85 to 3.33 Å, where Cd had 4 Te at 2.82 Å, and lies 0.8 Å off the site. At a charge of 0, it has 3 Te at 2.82 to 2.95 Å, where Cd had 4 Te at 2.82 Å, and lies 1.1 Å off the site. At a charge of −2, it has 2 Cd at 2.91 Å and 2 Te at 2.91 to 3.07 Å, where Cd had 4 Te at 2.82 Å, and lies 1.9 Å off the site, and one Te atom has moved 1.6 Å away from the defect's site.", "The defect's own relaxation in DD-RSH-CAM gained 0.03 eV at +2, 0.02 eV at +1, 0.01 eV at 0, 0.01 eV at −1 and 0.01 eV at −2.", "At a charge of +1 the defect can capture an electron from the conduction-band bottom, which frees 1.29 eV. The atoms then move, by 17.6 amu^½ Å in mass-weighted distance, and give 0.44 eV to phonons, so the emission peaks at 0.85 eV. Of that relaxation, 0.06 eV is the correction for the cell's size, mostly for the ions' polarisation beyond it. The motion and its forces are only those within the cell. By the forces that set off that motion, the phonons' mean energy is 14 meV, and so the Huang–Rhys factor is 30. That makes the band 0.19 eV wide at half its height in the cold, and 0.36 eV at 300 K. The two states' parabolas cross 0.42 eV up, which is the classical barrier to capture without light. Any error in DD-RSH-CAM's gap passes into these energies. Stiff modes rule the phonons' mean energy, and far softer ones the atoms' motion, so that Huang–Rhys factor can't be trusted. This hybrid's light wasn't checked against measurement.", "Places off the site weren't searched at a charge of +4, and so small an ion may lie lower at one. Only the nearest neighbours are listed, so longer bonds may be left out."]}, "run_times": {"this_property": ["Our DFT code, r²SCAN DFPT permittivity and Born charges with their ground state (2 atoms, 7×7×7 k-mesh, 10×10×10 k-mesh for the density and further k-points of its own for the field's response): 17 s on 4 vCPUs (AMD EPYC).", "Our DFT code, RPA@r²SCAN dielectric matrix at one q-point with its ground state (2 atoms, 2×2×2 k-mesh, 622 empty bands, 150 eV screening cutoff): 3 s on 4 vCPUs (AMD EPYC).", "Our DFT code, DD-RSH-CAM single point (2 atoms, 6×6×6 k-mesh): 12 s on 16 vCPUs (AMD EPYC).", "Our DFT code, r²SCAN single point, 2 runs (2 atoms): 2 s (5×5×5 k-mesh) and 3 s (8×8×8 k-mesh) on 4 vCPUs (Intel Xeon 6975P-C).", "Our DFT code, r²SCAN single point with band energies, 3 runs (2 atoms): from 3 s (7×7×7 k-mesh, bands at 4 k-points) to 5 s (5×5×5 k-mesh, bands at 2 k-points) on 4 vCPUs, summing to 12 s.", "Our DFT code, HSE06 single point (2 atoms, 6×6×6 k-mesh): 4 s on 16 vCPUs (AMD EPYC).", "Our DFT code, r²SCAN DFPT Γ-point phonons, permittivity and Born charges with their ground state (2 atoms, 7×7×7 k-mesh, 10×10×10 k-mesh for the density and further k-points of its own for the field's response): 36 s on 4 vCPUs (AMD EPYC).", "pydefect, finite-size charge corrections, 36 runs: 2 to 3 s each on 4 vCPUs, summing to 77 s.", "Its runs, timed or not, include those on the perfect crystal, and the semilocal search for the defect's structures."]}}